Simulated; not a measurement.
{"formula": "NiSn2", "space_group": "Cmce", "property": "Bader charges", "method": {"name": "r²SCAN, with Bader's analysis of the density", "program": "our DFT code", "known_error": "In our tests on over 100 crystals, our DFT code's and VASP's mean charges of an element differed by 0.01 e in the median, and by about 0.3 e at most, in perchlorates, where our DFT code's match a calculation with all the electrons."}, "notes": ["A Bader charge is not an oxidation state: in a salt it's usually smaller, and in an alloy it also counts how the atoms share the space.", "Our own script averages the atoms' charges, and gives any maximum of the density on a bond between two like atoms of a non-metal or metalloid to those atoms.", "Electrons between the atoms, as in an electride, count as an atom's unless the density has a maximum there.", "The values leave out spin–orbit coupling.", "The remaining notes are on the crystal's structure and ground state.", "r²SCAN puts grey tin, the reference for Sn, about 0.1 eV per atom too far below white tin, the metal (against the real difference in Mehl et al., arXiv:2010.07168). So a metal's formation energy can be about 0.1 eV too high for each Sn atom, as our fit to measured intermetallics also finds, with a wide scatter. That changes its energy above the hull only where elemental Sn is a competing phase."], "values": {"mean_charges_e": {"Ni": -0.42, "Sn": 0.21}, "mean_basin_volumes_Å3": {"Ni": 14.5, "Sn": 22.0}}, "structure": {"cell": {"a": 11.774, "b": 6.306, "c": 6.295}, "sites": [["Ni", "8d", 0.1138, 0, 0], ["Sn", "8e", 0.25, 0.247, 0.25], ["Sn", "8f", 0, 0.1621, 0.6641]], "relaxed_in": "r²SCAN", "starting_structure": "a calculated one from the Alexandria database"}, "ground_state": {"method": "r²SCAN", "program": "our DFT code", "energy_above_hull_meV_per_atom": 48, "magnetic_order": "none"}, "notes_on_the_results": {"notes": ["The remaining notes are on the crystal's structure and ground state.", "Another structure of this formula, one built by analogy with a form of PtSn₂, in space group Fm-3m, lies 37 meV per atom below the crystal."]}, "run_times": {"this_property": ["Our DFT code, r²SCAN single point with Bader charges (12 atoms, 448 k-points): 19 s on 16 vCPUs (AMD EPYC)."]}}